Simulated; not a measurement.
{"formula": "CsK2PdO2", "space_group": "Pnnm", "property": "electric field gradients and quadrupole couplings", "method": {"name": "r²SCAN+rVV10", "program": "dft", "known_error": "In our tests on 74 crystals, none a known magnet or with a U, 83 quadrupole couplings lay typically 10% from the measured ones, but small ones can be far off, and in four salts with nearly degenerate d orbitals Fe's Mössbauer splittings were mostly 1.6 to 3 times too large."}, "notes": ["The gradients are for atoms at rest. Vzz is the tensor's principal value of largest size. A coupling is the size of eQVzz/h, for the isotope's tabulated quadrupole moment Q (Stone, IAEA, INDC(NDS)-0833, 2021).", "The gradients are those of the magnetic state, whose order, uneven filling of the orbitals or slight distortion can give a site a gradient or an asymmetry that the structure's symmetry forbids. Where it makes a site's atoms differ, the largest is given. An NQR line leaves out the hyperfine field of that order, which would split it.", "The remaining notes are on the crystal's structure and ground state.", "Without a U, the gap in r²SCAN+rVV10 of a compound with moments on an open d shell can be several times too narrow.", "r²SCAN+rVV10 can choose the wrong magnetic order, or give one to a crystal that really has none."], "caution": "The crystal's structure or ground state is in some doubt; see the notes after the results.", "structure": {"cell": {"a": 6.012, "b": 10.282, "c": 4.599}, "sites": [["Cs", "2a", 0, 0, 0], ["K", "4g", 0.4197, 0.2279, 0], ["Pd", "2c", 0, 0.5, 0], ["O", "4g", 0.2267, 0.6343, 0]], "relaxed_in": "r²SCAN+rVV10", "starting_structure": "a calculated one from the Alexandria database"}, "values": {"sites": {"Cs": {"Vzz_1e21_V_per_m2": 17.3, "asymmetry": 0.2, "isotope": "133Cs", "quadrupole_coupling_size_MHz": 1.44, "highest_NQR_line_MHz": 0.307}, "K": {"Vzz_1e21_V_per_m2": 3.91, "asymmetry": 0.14, "Vzz_axis": "at 84° to its shortest bond (to O)", "isotope": "39K", "quadrupole_coupling_size_MHz": 5.7, "highest_NQR_line_MHz": 2.86}, "Pd": {"Vzz_1e21_V_per_m2": null}, "O": {"Vzz_1e21_V_per_m2": -8.25, "asymmetry": 0.39, "isotope": "17O", "quadrupole_coupling_size_MHz": 5.1, "highest_NQR_line_MHz": 1.49}}}, "ground_state": {"method": "r²SCAN+rVV10", "program": "dft", "energy_above_hull_meV_per_atom": 60, "magnetic_order": "antiferromagnetic", "kind_of_order_is_decided_in_this_method": false}, "notes_on_the_results": {"notes": ["In 10²¹ V/m², Vzz comes out as +25.7 (asymmetry 0.22) at Pd. That isn't given as a value, since it's what is left of large parts that cancel, on which our codes have disagreed.", "Among the atoms of K, Vzz lies along 2 different directions.", "The remaining notes are on the crystal's structure and ground state.", "The magnetic order is undecided, since the lowest states are too close to rank with confidence.", "The gap depends on the order: in r²SCAN+rVV10 and on the same k-points, another state, with a net moment of 1.0 μB per formula unit, has a gap that is 0.07 eV narrower."]}, "run_times": {"this_property": ["r²SCAN+rVV10 single point with electric field gradients (24 atoms, 72 k-points, spin-polarised): 29 s on 16 vCPUs (AMD EPYC)."]}}